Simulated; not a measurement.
{"formula": "SrZrO3", "space_group": "Pnma", "property": "each d shell's own U and V, and the gap and moments with them", "method": {"name": "linear response for U and V, starting from the crystal as relaxed in r²SCAN", "program": "dft", "settings": {"element": "Zr"}, "run_in": "PBEsol+U+V", "as_run": ["The DFT code calculated U and V by linear response in PBEsol, without spin and with no atom moved, and repeated that until they were self-consistent."], "by_quantity": ["band gap: PBEsol with its own U and V"], "in_general": "U, the repulsion within a d shell, and V, that with the ligands' p shells, come from their occupations' response to shifted levels, self-consistently in PBEsol, on the ground state's structure and magnetic order. A U belongs to its functional and orbitals, here the 2+ ions'. Gaps missed measured ones by 0.7 eV on average. A 3d oxide's valence top can be falsely O p, as in LiCoO₂. The DFT code calculates the states, their responses and each U and V. Our own scripts take means, gaps and orbitals' shares from its outputs, and the middle of any V that it gives only as a range.", "caveats": ["U and V are calculated, but the orbitals on which they act were chosen here partly for giving gaps nearer to some measured ones, perhaps including this crystal's."]}, "notes": ["The DFT code calculated U and V by linear response in PBEsol, without spin and with no atom moved, and repeated that until they were self-consistent."], "values": {"mean_U_by_linear_response_in_eV": 3.58, "mean_V_to_the_ligands_by_linear_response_in_eV": 1.2, "band_gap_by_PBEsol+U+V_in_eV": 4.59, "largest_moment_of_an_atom_by_PBEsol+U+V_in_μB": 0, "d_share_of_the_valence-band_top_by_PBEsol+U+V_in_%": 1}, "structure": {"cell": {"a": 5.839, "b": 8.209, "c": 5.794}, "sites": [["Sr", "4c", 0.0303, 0.25, 0.4933], ["Zr", "4a", 0, 0, 0], ["O", "4c", 0.4814, 0.25, 0.5744], ["O", "8d", 0.2147, 0.5393, 0.7145]], "relaxed_in": "r²SCAN", "starting_structure": "a measured one from the Crystallography Open Database"}, "notes_on_the_results": {"notes": ["U: Zr 3.58 eV. V: Zr–O 1.20 eV at 2.10 Å.", "Raising the d levels of one Zr atom drives electrons out of its shell at 0.279 per eV with the potential held, and at 0.153 once the other electrons have responded. U is roughly the difference of those two rates' reciprocals.", "Occupations of the natural d orbitals, out of 1: Zr, 2.03 electrons, 0.27 × 2, 0.16 × 3 of each spin.", "Band gap: U and V give 4.59 eV, the same U alone gives 4.36 eV, and plain PBEsol gives 3.69 eV.", "Within 0.3 eV of the k-mesh's band edges, the valence band is 96% O p, and the conduction band 89% Zr d. Here d is counted on the 2+ ions' orbitals."]}, "run_times": {"this_calculation": ["PBEsol+U+V self-consistent Hubbard parameters by DFPT with ground states and bands (20 atoms, 2×2×2 k-mesh, 2-point q-mesh): 2.4 min on 16 vCPUs (AMD EPYC)."]}}